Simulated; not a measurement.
{"formula": "MgZr2Rh", "space_group": "P4mm", "property": "Bader charges", "method": {"name": "r²SCAN, with Bader's analysis of the density", "program": "our DFT code", "known_error": "In our tests on over 100 crystals, our DFT code's and VASP's mean charges of an element differed by 0.01 e in the median, and by about 0.3 e at most, in perchlorates, where our DFT code's match a calculation with all the electrons."}, "notes": ["Sites are numbered by element in the order of the structure's list, and are given only where an element's atoms differ by 0.05 e or more.", "A Bader charge is not an oxidation state: in a salt it's usually smaller, and in an alloy it also counts how the atoms share the space.", "Our own script averages the atoms' charges, and gives any maximum of the density on a bond between two like atoms of a non-metal or metalloid to those atoms.", "Electrons between the atoms, as in an electride, count as an atom's unless the density has a maximum there."], "values": {"mean_charges_e": {"Mg": 1.42, "Zr": 0.33, "Rh": -2.07}, "charges_of_unlike_sites_e": {"Zr1": 1.01, "Zr2": -0.35}, "mean_basin_volumes_Å3": {"Mg": 7.1, "Zr": 21.9, "Rh": 27.8}}, "structure": {"cell": {"a": 3.251, "c": 7.445}, "sites": [["Mg", "1a", 0, 0, 0], ["Zr", "1a", 0, 0, 0.4146], ["Zr", "1b", 0.5, 0.5, 0.6974], ["Rh", "1b", 0.5, 0.5, 0.2122]], "relaxed_in": "r²SCAN", "starting_structure": "a calculated one from the Alexandria database"}, "ground_state": {"method": "r²SCAN", "program": "our DFT code", "energy_above_hull_meV_per_atom": 26, "magnetic_order": "none"}, "run_times": {"this_property": ["Our DFT code, r²SCAN single point with Bader charges (4 atoms, 2,700 k-points): 33 s on 4 vCPUs (AMD EPYC)."]}}